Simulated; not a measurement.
{"step": "Co(CO)3(NO)* → Co(CO)3* + NO*", "covered_by": "CO*, 4 in the cell, or 4.4 a nm²", "face": "CoAl(110)", "about": "Part of a network of reactions for the thermal atomic layer deposition of CoAl on itself. The slab was cut from the crystal at rev-vdW-DF2's lattice (a = 2.839 Å), and is 6.2 Å thick, with its lowest 50% of atoms held and Al and Co outermost. It's the face that NiAl and RhAl have lowest in rev-vdW-DF2, and its surface energy is 5% above that of CoAl's own lowest, (210), at the middle of the film's range of chemical potentials. In rev-vdW-DF2's tests of this slab with Cl, CO and an adatom, a finer k-mesh than the energies' moved an energy of adsorption by up to 0.02 eV (0.8%), a wider cell (where the site was the same) by 0.006 eV (0.3%), and more held layers by 0.04 eV (1.9%), where the percentages are of those energies' mean size. The clean slab has no moment in rev-vdW-DF2, but r²SCAN+rVV10 has a magnetic state that is 41 meV an atom lower, which isn't used.", "method": "Plane-wave PAW DFT in our DFT code. rev-vdW-DF2 made the structures and vibrations, from starts that learned potentials proposed, and r²SCAN+rVV10, optB88-vdW and RPBE are single points on those structures. optB88-vdW is close kin to rev-vdW-DF2, so their agreement shows little. RPBE has no dispersion, so it binds large fragments too weakly, to the slab and to each other. A star marks what is adsorbed. Energies are electronic, with no zero-point energy unless they say so. PET-MAD ran with D3 dispersion. The slab is Al32Co32, with its lowest 32 atoms held, in a cell of 0.91 nm² by 25 Å, with a dipole correction. Its k-mesh is 2×2 shifted for structures and 3×3 shifted for energies, which are extrapolated from a Gaussian smearing of 0.2 eV. Each energy had a search for lower electronic states. rev-vdW-DF2's also tested for a magnet, and the other methods have spin only where it found one. In a bond or a structure the slab's atoms are marked (s) and the layer's (l), and z is from the slab's highest atom under the layer alone. Atoms count as bonded within 1.22 times the sum of their covalent radii plus 0.1 Å, and hollows of different stacking aren't told apart. Wavenumbers are with the slab held still, so by the reduced mass the stretch of a bond to one of its atoms is too low, by up to about half where that atom is much the lighter. The layer is held still too, so the stretch of a heavy atom's bond to one of its light atoms can be several times too low. The layer's copies are spectators, and whatever the equation names is added to them. Every structure has that same count, which stay whole on the slab but are arranged anew, and its energy is taken against the layer alone, as its own search arranged it, which needn't be the lowest way. What is added can squeeze the spectators into the rest of a small cell, which can cost more than on a wide face at this coverage. Only a metal atom that is added, bare or in a complex, may bond to spectators, and not if one of its ligands is their like. Any other bond to one counts as another species, and so as another step. Whether such a layer would form, or last at a process's temperature, isn't tested here. Each reactant and product is at its lowest found, in a cell of its own with the whole layer. But Co(CO)3(NO)* was sought by landing the free molecule, so a lower form may lie behind a barrier. A path may pass through such a form, and the values still count from the given one.", "the_layer_alone_in_rev-vdW-DF2": {"copies_by_their_bonds": {"C to 1 Co": 4}}, "search": "The learned potential PET-MAD began 18 scans and 40 guesses with the bonds half made, tried tops in 80 further arrangements of the spectators, and refined the lowest. DFT tried 2 of its lowest paths, and a lower one may exist. Moves between sites, of the spectators too, are taken to be faster than the step.", "known_errors": ["Against 15 barriers of small molecules on Ru, Rh, Ir and NiAl, derived from measurements (three are those of functionals that match molecular beams, one of them RPBE), the mean absolute error was 0.41 eV (46% of the mean size) in rev-vdW-DF2, 0.50 (55%) in r²SCAN+rVV10, 0.35 (39%) in optB88-vdW and 0.16 (18%) in RPBE. On average rev-vdW-DF2 put the 7 from the gas 0.56 eV (77%) too low, the 5 splittings on the surface 0.29 eV (31%) too low and the 3 recombinations 0.28 eV (22%) too high. In rev-vdW-DF2, 29 differences between them of over 0.2 eV (0.87 on average) were 58% off, and 86% had the right sign. So rev-vdW-DF2 missed our pass mark (0.2 eV and 25%, with differences under 50% off and 85% right in sign). RPBE met it. Trends between faces are barely tested. No measured case had a halogen, a precursor or a large ligand, or was on Mo or a silicide.", "In all 26 whole reactions that were checked against tabulated enthalpies (of metal halides, carbonyls and RuO₄), all four methods put the way from the gaseous precursor to the film too far uphill, by a mean 1.6 to 1.9 eV a molecule (47% to 57% of the mean size). Their spread doesn't show this error, and how it's shared among the steps is unknown.", "That check is of clean faces. Among spectators only two values were checked, water's binding among O on Ru and CO's barrier to burning among O on Rh (with 0.44 of a layer, against the measured 0.5), and the mean absolute error was 0.18 eV (20% of the mean size) in rev-vdW-DF2, 0.33 (37%) in r²SCAN+rVV10, 0.18 (21%) in optB88-vdW and 0.27 (30%) in RPBE. These are too few for a pass.", "A lower arrangement may exist. A fragment that is no step's reactant has seldom had such a start.", "Of 161 random states and tops on covered faces, a search twice as long from another seed found one lower by over 0.1 eV for 29 (18%), by 1.12 eV at most, and only a higher one for 25. It found one for 1 of the 2 that had none.", "In 14 random cases with no spin in the narrower cells, VASP's r²SCAN+rVV10 gave the saddles' heights over their two ends within 0.008 eV of this program's on average (1.0% of their mean size), and 0.04 eV at worst."], "outcome": "The top is a saddle that was converged on DFT's forces, with a negative curvature along its mode. DFT relaxations from its two sides gave the structures before and after it. Those could stop at 0.05 eV/Å, so either may be a shelf and no true minimum.", "top_above_the_reactants_eV": {"covered": {"rev-vdW-DF2": 0.33, "r²SCAN+rVV10": 0.32, "optB88-vdW": 0.3, "RPBE": 0.43, "range": "0.13 eV, 38% of their mean size (0.03 eV without RPBE)"}, "clean": {"rev-vdW-DF2": 0.12, "r²SCAN+rVV10": 0.08, "optB88-vdW": 0.14, "RPBE": 0.07}}, "top_above_the_free_molecule_eV": {"covered": {"rev-vdW-DF2": -2.29, "r²SCAN+rVV10": -2.85, "optB88-vdW": -2.33, "RPBE": -0.1, "range": "2.75 eV, 145% of their mean size (0.56 eV without RPBE)", "signs": "agree"}, "clean": {"rev-vdW-DF2": -2.73, "r²SCAN+rVV10": -3.12, "optB88-vdW": -2.73, "RPBE": -1.03}}, "rise_of_the_top_from_the_clean_face_eV": {"rev-vdW-DF2": 0.44, "r²SCAN+rVV10": 0.26, "optB88-vdW": 0.41, "RPBE": 0.93, "range": "0.67 eV, 131% of their mean size (0.18 eV without RPBE)", "signs": "agree"}, "entrance": "PET-MAD pressed the molecule through the layer onto the slab and lifted it off in several ways, and DFT relaxed only the highest point of the lowest one or two, with the height of its centre held and springs that keep its bonds from stretching far, which can raise it. A point whose layer then moved by over 0.8 Å is passed over, so the easiest way in may be lower. It lay 5.1 Å from the slab, and at -0.15 eV against the free molecule in rev-vdW-DF2. So no clear barrier over the gas was seen, but the potential may hide one further in.", "rates": {"about": "By transition-state theory, at kT/h over the highest in free energy of the top and the two sides, with no tunnelling, diffusion or count of equivalent paths. Where two fragments meet, a constant is per site, and is to be multiplied by both coverages. The adsorbate's atoms vibrate harmonically on a rigid slab, with imaginary modes and those under 50 cm⁻¹ raised to that, which understates the entropy of what is loosely bound. They leave out the layer's own vibrations and the entropy of its arrangements. The products apart have no energy here, so no rise to them is counted.", "°C": [200, 300, 400], "forward": {"rev-vdW-DF2_zero_point_change_to_the_top_eV": -0.06, "rev-vdW-DF2_prefactor_over_the_top_at_300_°C_per_s": "4.0e+12", "log10_rate_constant_per_s": {"rev-vdW-DF2": [9.7, 10.2, 10.6], "r²SCAN+rVV10": [9.7, 10.3, 10.7], "optB88-vdW": [9.9, 10.5, 10.8], "RPBE": [8.5, 9.3, 9.8], "range": [1.4, 1.2, 1.0], "range_without_RPBE": [0.2, 0.3, 0.2]}}, "from_the_gas": {"about": "Of an ideal gas that is trapped at every collision, and then either leaves or takes this step, on 15 sites a nm². It assumes a free way to where the path begins, which may be a ready hole in the layer, so the real chance may be orders of magnitude lower.", "collisions_per_site_and_s_at_10_Pa": [6100.0, 5600.0, 5100.0], "log10_chance_per_collision_if_the_way_in_is_free": {"rev-vdW-DF2": [0.0, 0.0, 0.0], "r²SCAN+rVV10": [0.0, 0.0, 0.0], "optB88-vdW": [0.0, 0.0, 0.0], "RPBE": [-6.0, -6.1, -6.2], "range": [6.0, 6.1, 6.2], "range_without_RPBE": [0.0, 0.0, 0.0]}}}, "in_rev-vdW-DF2": {"apart": {"Co(CO)3(NO)*": "Co to 2 Al and 2 Co; C to 1 Al and 1 Co; O to 1 Al (×2); N to 1 Al and 1 Co"}, "along_the_path": {"before": {"eV_against_the_top_on_the_structures_mesh": -0.18, "parting_Co1–N8_Å": 2.01, "bonded": "Co to 2 Al and 2 Co; C to 2 Al and 1 Co; O to 1 Al; N to 1 Al and 1 Co; O to 1 Al and 1 Co"}, "top": {"eV_against_the_top_on_the_structures_mesh": 0.0, "parting_Co1–N8_Å": 2.64, "bonded": "Co to 2 Al and 2 Co; C to 2 Al and 1 Co; O to 1 Al; N to 1 Al and 2 Co; O to 1 Al and 1 Co"}, "after": {"eV_against_the_top_on_the_structures_mesh": 0.0, "parting_Co1–N8_Å": 2.71, "bonded": "Co to 2 Al and 2 Co; C to 2 Al and 1 Co; O to 1 Al; N to 1 Al and 2 Co; O to 1 Al and 1 Co"}}, "at_the_top": {"bonds_to_the_slab_Å": {"Co1–Co(s)": [2.5, 2.52], "Co1–Al(s)": [2.68, 2.72], "C2–Co(s)": [1.86], "C2–Al(s)": [2.35, 2.54], "O3–Al(s)": [2.08], "N8–Co(s)": [1.84, 2.09], "N8–Al(s)": [2.0], "O9–Co(s)": [1.98], "O9–Al(s)": [1.99]}, "own_bonds_Å": {"Co1–C2": 1.8, "C2–O3": 1.24, "Co1–C4": 1.78, "C4–O5": 1.15, "Co1–C6": 1.77, "C6–O7": 1.15, "N8–O9": 1.43}, "bader_charge_e": -2.41, "bader_charges_e": {"Co1": 0.31, "C2": 0.39, "O3": -1.22, "C4": 0.88, "O5": -1.08, "C6": 0.94, "O7": -1.08, "N8": -0.74, "O9": -0.79}, "work_function_eV": {"the_layer_alone": 5.67, "with_it": 5.93}, "wavenumbers_cm-1": "48 56 80 84 94 106 157 174 195 249 277 331 338 366 397 406 450 488 502 506 513 524 617 752 1511 1988 2025", "to_the_nearest_spectators_Å": ["O3–C(l) 2.84", "O3–C(l) 2.84", "O5–O(l) 2.98"], "structure_Å": "Co1 0.00 0.00 1.89; C2 1.54 0.89 1.60; O3 2.66 1.11 2.10; C4 -0.89 1.12 2.95; O5 -1.26 1.87 3.74; C6 0.54 -1.16 3.11; O7 0.86 -1.85 3.97; N8 -1.79 -1.80 1.16; O9 -1.34 -3.12 1.50; Al(s) -1.54 1.23 0.07; Al(s) 1.65 -1.12 0.04; Co(s) 0.89 1.25 -0.10; Co(s) -0.77 -1.13 -0.21; Al(s) 3.36 1.26 0.14; Al(s) -3.28 -1.03 0.08; Co(s) -2.41 -3.29 -0.16; Al(s) 0.06 -3.45 0.13; C(l) 2.62 3.91 1.66; C(l) 4.18 -1.26 1.71; O(l) -4.10 1.58 2.88"}}, "notes": ["The clean face's top is no saddle."], "doubts": ["Some of these results are doubtful; see the notes after them."], "notes_on_the_results": {"doubts": ["In rev-vdW-DF2 3 of 6 starts of Co(CO)3(NO)* on the clean face didn't stay as they were. The lowest of those became CoN(CO)3* + O*, 1.91 eV below the given state, which may be short-lived.", "On a rigid slab the saddle has no imaginary mode, so its lowest one is left out of the rates.", "The layer alone had the program's warning on its electronic state: unconfirmed nonmagnetic state.", "The clean face's top had the program's warning on its electronic state: unconfirmed nonmagnetic state."]}, "run_times": ["a search for a fragment's layers with the learned potential PET-MAD (92 atoms): 2,304 s on 16 vCPUs (AMD EPYC).", "anneals by molecular dynamics, and relaxations with a learned potential, and not DFT (72 atoms): 112 s on one shared H100.", "relaxations with a learned potential, and not DFT (72 atoms): 2 s on one shared H100.", "rev-vdW-DF2 relaxation of a slab in our DFT code, 5 runs (72 atoms): 43 to 87 s each on 16 vCPUs (AMD EPYC).", "rev-vdW-DF2 single point on a slab in our DFT code, with a search for lower electronic states, 4 runs (72 to 81 atoms): 18 to 1,048 s each on 16 vCPUs (AMD EPYC, Intel Xeon).", "a search for a fragment's poses with the learned potential PET-MAD (73 atoms): 1,857 s on 16 vCPUs (AMD EPYC).", "a search for a step's saddles with the learned potential PET-MAD, 2 runs (73 to 81 atoms): 1,288 to 1,372 s each on 16 vCPUs (AMD EPYC, Intel Xeon).", "a search for a fragment's poses among spectators with the learned potential PET-MAD (81 atoms): 744 s on 16 vCPUs (Intel Xeon).", "rev-vdW-DF2 search for a saddle and its ends in our DFT code, with the learned potential PET-MAD choosing the steps (81 atoms): 683 s on 16 vCPUs (Intel Xeon).", "r²SCAN+rVV10 single point on a slab in our DFT code, with a search for lower electronic states, 2 runs (72 to 81 atoms): 104 to 107 s each on 16 vCPUs (AMD EPYC).", "optB88-vdW single point on a slab in our DFT code, with a search for lower electronic states, 2 runs (72 to 81 atoms): 32 to 121 s each on 16 vCPUs (AMD EPYC, Intel Xeon).", "RPBE single point on a slab in our DFT code, with a search for lower electronic states, 2 runs (72 to 81 atoms): 20 to 29 s each on 16 vCPUs (AMD EPYC).", "rev-vdW-DF2 force constants of an adsorbate by finite differences in our DFT code, 2 runs (81 atoms): 274 to 874 s each on 16 vCPUs (AMD EPYC, Intel Xeon)."]}